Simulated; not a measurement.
{"formula": "CaMg2MnS4", "space_group": "I4/mmm", "property": "orbital make-up of the electronic states", "method": {"name": "r²SCAN, with Löwdin's projections of the states", "program": "our DFT code", "known_error": "In our tests on 61 crystals, our DFT code and VASP agreed within 0.05 eV on a centre and 1 point on a share nine times in ten, but another choice of orbitals often changes a share by 10 to 60% of itself, and typically moves a centre by 0.1 eV, or by 0.3 for an early metal's d and 0.7 for a metal's p."}, "notes": ["Our DFT code projects the states on free atoms' orbitals, made orthogonal by Löwdin's method, and our own script averages over energy, so counts and shares are approximate.", "A shell's centre is the mean energy of the middle 80% of its filled states, over all its element's atoms, and its marks are the means around their 10% and 90% points. Its count includes its share of the bonds, so a formally empty shell has one too.", "Energies are from the valence-band top, and states are counted down to −12 eV, or −17 for S 3p. A shell may have gaps between its marks, so its centre is a mean and needn't be a level. Weight in a distant band can pull a mark far out, and the centre too.", "The shares of the highest filled and the lowest empty state are means over any states that are degenerate with them. Those within 0.3 eV can differ, since a flatter band nearby can outweigh that state.", "The rest of the states lies in shells that aren't named, such as most elements' outer s, or in no orbital, as between the atoms. At the lowest empty state it is so large that the named shells are a poor description. Most metals' empty p shells aren't projected on, so their neighbours' counts and shares take in part of that weight.", "The empty d shell of Ca is projected on for the shares, and not for the counts.", "The d shell of Ca is wide enough to take in part of the neighbours' states, so its weight in the filled states can be too high.", "The remaining notes are on the crystal's structure and ground state.", "r²SCAN can choose the wrong magnetic order, or give one to a crystal that really has none."], "caution": "The crystal's structure or ground state is in some doubt; see the notes after the results.", "values": {"filled_shells": {"Mn 3d": {"electrons_per_atom": 5.3, "centre_eV": -2.53, "lower_mark_eV": -4.0, "upper_mark_eV": -0.6}, "S 3p": {"electrons_per_atom": 5.4, "centre_eV": -2.75, "lower_mark_eV": -4.5, "upper_mark_eV": -1.2}}, "shares_within_0.3_eV_of_the_valence_band_top_percent": {"S 3p": 54, "Mn 3d": 37, "Ca 3d": 3, "the rest": 5}, "shares_within_0.3_eV_of_the_conduction_band_bottom_percent": {"Mn 3d": 58, "Ca 3d": 19, "S 3p": 2, "the rest": 21}, "shares_of_the_highest_filled_state_percent": {"S 3p": 60, "Mn 3d": 33, "Ca 3d": 2, "the rest": 4}, "shares_of_the_lowest_empty_state_percent": {"the rest": 100}}, "structure": {"cell": {"a": 5.374, "c": 10.542}, "sites": [["Ca", "2a", 0, 0, 0], ["Mg", "4d", 0, 0.5, 0.25], ["Mn", "2b", 0, 0, 0.5], ["S", "4c", 0, 0.5, 0], ["S", "4e", 0, 0, 0.2623]], "relaxed_in": "r²SCAN", "starting_structure": "a calculated one from the Alexandria database"}, "ground_state": {"method": "r²SCAN", "program": "our DFT code", "energy_above_hull_meV_per_atom": 61, "magnetic_order": "antiferromagnetic"}, "notes_on_the_results": {"notes": ["The remaining notes are on the crystal's structure and ground state.", "Without a U, the gap in r²SCAN of a compound with moments on an open d shell can be several times too narrow."]}, "run_times": {"this_property": ["Our DFT code, r²SCAN single point with density of states, 2 runs (16 atoms, 4×4×4 k-mesh, 648-point k-mesh for the density of states, spin-polarised): 25 to 28 s each on 16 vCPUs (AMD EPYC).", "Of these, the runs added for the analysis of the shells (methods run: r²SCAN) used 6.7 vCPU-minutes.", "Of these, the runs added for the analysis of the band edges (methods run: r²SCAN) used 7.5 vCPU-minutes.", "A calculation may also rest on runs that weren't added for it."]}}